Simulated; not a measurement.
{"material": "amorphous In₄₀Ga₃₂Zn₂₈ oxide", "nominal_atomic_percent": {"Ga": 13.56, "In": 16.95, "O": 57.63, "Zn": 11.86}, "how_its_cells_were_made": "The learned potential PET-MAD-S 1.6 cooled 6 melts of about 98 atoms (starting temperature 3000 to 3400 K) at 67 to 75 K/ps, with its pressure corrected to DFT's, to 45% of their starting temperature, and then to 300 K in a few ps. VASP, in r²SCAN+rVV10 without spin, then relaxed each glass's atoms and volume at 0 K. Springs kept the hot anions from pairing. So fast a quench leaves more disorder than a real glass has, and the composition may really crystallise or unmix.", "cell": "Number 4 of 6. One cell's values scatter about the glass's.", "atoms_in_the_cell": {"Ga": 13, "In": 17, "O": 57, "Zn": 12}, "structure": {"method": "A learned potential's quench, last relaxed in r²SCAN+rVV10 by our DFT code.", "cubic_cell_side_angstrom": 10.803, "positions_angstrom": {"Ga": [[6.31, 10.01, 0.88], [7.84, 8.14, 2.95], [5.14, 1.95, 0.78], [7.63, 0.74, 9.01], [9.25, 10.2, 1.18], [2.22, 4.61, 1.45], [8.21, 3.68, 7.49], [5.2, 5.24, 10.34], [9.14, 10.68, 4.36], [0.56, 8.3, 5.42], [6.9, 8.56, 6.03], [7.37, 5.62, 4.86], [7.87, 2.7, 3.86]], "In": [[10.19, 5.23, 2.84], [3.83, 8.08, 6.22], [0.17, 7.43, 0.09], [2.27, 2.08, 9.89], [7.92, 2.74, 0.66], [7.88, 6.07, 0.4], [0.02, 1.77, 7.94], [2.56, 5.23, 8.63], [4.96, 6.68, 2.78], [5.06, 3.4, 3.67], [2.22, 5.34, 4.86], [6.25, 0.72, 6.24], [4.44, 9.82, 3.33], [3.66, 8.26, 10.35], [2.9, 2.26, 6.43], [9.47, 6.6, 8.12], [1.59, 9.39, 8.09]], "O": [[4.7, 4.59, 8.48], [3.66, 8.99, 8.23], [8.82, 6.83, 2.16], [3.07, 0.54, 3.85], [1.98, 3.28, 7.98], [7.99, 8.1, 7.6], [8.08, 10.23, 5.81], [7.75, 7.47, 4.69], [0.32, 4.58, 4.61], [7.91, 9.36, 0.25], [2.65, 6.29, 6.69], [2.07, 9.26, 6.0], [3.62, 6.26, 10.27], [10.75, 9.19, 1.31], [9.12, 7.3, 10.05], [3.77, 7.91, 4.06], [6.52, 6.42, 9.54], [9.2, 4.4, 0.86], [8.88, 4.71, 8.85], [3.1, 5.58, 2.8], [5.66, 7.3, 6.55], [5.94, 5.78, 1.22], [2.52, 4.04, 10.57], [5.48, 9.75, 5.32], [6.45, 2.38, 5.01], [9.36, 0.29, 8.59], [6.53, 10.39, 8.07], [9.58, 2.82, 6.71], [1.64, 0.57, 8.48], [4.27, 1.42, 9.96], [5.98, 3.47, 10.6], [1.08, 3.35, 2.26], [5.23, 0.32, 1.83], [9.35, 1.66, 4.06], [0.57, 5.97, 9.18], [10.72, 9.83, 4.6], [4.52, 1.37, 7.26], [0.87, 6.07, 1.5], [4.01, 2.92, 1.94], [0.92, 7.07, 4.18], [1.83, 1.03, 0.92], [8.49, 4.45, 3.94], [10.66, 8.26, 7.17], [6.08, 8.52, 2.37], [6.78, 2.7, 2.39], [1.6, 8.72, 10.05], [7.52, 5.15, 6.62], [3.35, 3.54, 4.89], [6.91, 1.02, 10.69], [5.42, 9.27, 10.25], [3.08, 8.78, 1.61], [0.08, 2.56, 9.92], [5.71, 5.32, 4.18], [1.02, 1.53, 5.89], [8.39, 9.9, 2.88], [9.32, 1.21, 1.17], [7.11, 2.29, 8.03]], "Zn": [[1.56, 0.02, 4.83], [4.65, 10.64, 8.74], [0.15, 2.12, 1.08], [7.04, 8.4, 9.35], [9.17, 9.63, 7.4], [5.27, 2.74, 8.71], [10.48, 4.4, 9.96], [5.99, 5.84, 7.7], [1.65, 9.98, 0.92], [2.5, 1.88, 2.6], [2.1, 7.48, 2.71], [10.63, 2.84, 5.05]]}}, "density": {"method": "The volume that VASP's r²SCAN+rVV10 gave after the learned potential's quench.", "known_error": "It was 4% from the measured density (root mean square) in 45 oxide glasses and dense films.", "g_per_cm3": 6.0}, "thermal_conductivity": {"method": "Calculated by the harmonic theory of Allen and Feldman, in r²SCAN+rVV10 without spin, by our plane-wave PAW DFT code. That relaxed the cell's atoms again at its volume, to 0.003 eV/Å, and found its force constants by perturbation theory, at 500 eV and Γ. They were interpolated to 4×4×4 wavevectors, with the long-ranged forces of the Born charges. A mode's diffusivity sums its couplings to the others by the heat flux, and we gave that sum's delta function a Gaussian's standard deviation of 1 meV, which is four spacings of the lower half of the modes. The modes have Bose–Einstein statistics, and the structure is frozen at every temperature. Anharmonicity, the long free paths of sound waves, any electrons' heat and a film's interfaces are left out.", "known_error": "It usually reads low, and it failed its check on films. For about 55 bulk oxide glasses at room temperature, it gave a median 0.8 of the measured value, and 0.65 to 1.1 for eight in ten. About a quarter of those were measured as diffusivities, which we multiplied by our own heat capacities. For 19 oxide and nitride films the median was 0.8 too, but that range was 0.5 to 1.6, and it predicted the changes between one laboratory's films no better than assuming none. In–Zn and In–Ga–Zn oxides read 0.45 to 0.75, and no oxide of Hf or Zr could be checked. Other temperatures are nearly unchecked, and the cold values can be much lower still, as Si₃N₄'s was at 100 K.", "at_300_k_w_per_m_k": 0.733, "along_x_y_and_z_at_300_k_w_per_m_k": [0.741, 0.776, 0.682], "by_temperature_w_per_m_k": {"100 K": 0.431, "150 K": 0.556, "200 K": 0.638, "250 K": 0.694, "300 K": 0.733, "400 K": 0.779, "500 K": 0.805, "600 K": 0.819}}, "dielectric_response": {"method": "Perturbation theory in r²SCAN+rVV10 by our DFT code, on a shifted 2×2×2 mesh, with the ions' part from the harmonic modes at Γ. One soft mode can dominate that part in a cell.", "known_error": "These weren't themselves checked against measurements. In 356 oxide cells both constants were a median 2% above those of a method in VASP, whose static constant erred by about 25% against measured oxides. That one was 1.6 to 1.8 times too high for five of nine films with much La or Zr, and only 0.4 to 0.6 of the four highest measured constants, those of Nb₂O₅, SrTa₂O₆, LaLuO₃ and a bismuth borate.", "electronic_dielectric_constant": 4.16, "static_dielectric_constant": 13.8, "mean_born_charges_e": {"Ga": 2.92, "In": 3.21, "O": -2.07, "Zn": 2.1}}, "run_times": ["r²SCAN+rVV10 relaxation, perturbation theory with a field and Allen–Feldman sums in our DFT code (99 atoms): 814 s on 16 vCPUs (AMD EPYC)."]}